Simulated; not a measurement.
{"formula": "Sr6ZnOs2O12", "space_group": "C2/m", "property": "refractive index and optical absorption", "method": {"name": "r²SCAN by independent particles, moved to HSE06's gap, without excitons, local fields, phonons or spin–orbit coupling", "program": "dft", "known_error": "We have no test on magnets, and in our tests on 54 other crystals with direct gaps over 1.2 eV, it missed the refractive index measured below the gap by 3% on average."}, "notes": ["In a magnet one shift for all transitions is crude, and those within an ion's own shell, which colour many such crystals, are missing. If p, d or f levels of Os form a band edge, spin–orbit coupling mixes them, which can brighten a weak or forbidden transition, though not one that parity forbids.", "Spin–orbit coupling, which is left out, may change the gap and this spectrum.", "The onsets share the error of HSE06's gap. In our one test on a magnet of a 4d or 5d metal HSE06's gap was about 2 eV wider than the measured one, and in 44 magnetic insulators of 3d metals it missed by 0.7 eV on average.", "Coordinates of k are in the reciprocal axes of the conventional cell.", "The remaining notes are on the crystal's structure and ground state.", "With spin–orbit coupling a gap in r²SCAN is usually too narrow, so it needn't be nearer the real one than the gap without.", "The magnetic orders were compared without spin–orbit coupling, which is strong on Os, and can change which is lowest.", "r²SCAN can choose the wrong magnetic order, or give one to a crystal that really has none."], "caution": "The crystal's structure or ground state is in some doubt; see the notes after the results.", "structure": {"cell": {"a": 16.715, "b": 5.576, "c": 6.885, "beta": 113.84}, "sites": [["Sr", "4i", 0.1103, 0, 0.7086], ["Sr", "4i", 0.2057, 0, 0.293], ["Sr", "4i", 0.4519, 0, 0.7138], ["Zn", "2a", 0, 0, 0], ["Os", "4i", 0.3319, 0, 0.0008], ["O", "4e", 0.25, 0.25, 0], ["O", "4i", 0.0558, 0, 0.3313], ["O", "4i", 0.2798, 0, 0.682], ["O", "4i", 0.3858, 0, 0.3174], ["O", "8j", 0.0873, 0.2607, 0.0011]], "relaxed_in": "r²SCAN", "starting_structure": "a guess, made by putting other elements into another crystal's structure, and relaxing or resizing it with learned potentials"}, "values": {"refractive_index_at_long_wavelengths": 2.2, "electronic_permittivity": 4.86, "refractive_index_at_589_nm": 2.39, "refractive_index_at_589_nm_by_polarisation": {"perpendicular to the ab plane": 2.14, "along a": 2.5, "along b": 2.52}, "birefringence_at_long_wavelengths": 0.2, "birefringence_at_589_nm": 0.376, "abbe_number": null, "onset_of_direct_absorption_at_1_per_μm_eV": 2.88, "onset_above_band_gap_eV": 0.16, "onset_of_direct_absorption_at_10_per_μm_eV": 2.91, "direct_absorption_at_589_nm_per_μm": 0, "efficiency_of_an_ideal_solar_cell_0.5_μm_thick_by_direct_absorption_percent": 6.3}, "ground_state": {"method": "r²SCAN", "program": "dft", "energy_above_hull_meV_per_atom": 0, "magnetic_order": "antiferromagnetic"}, "notes_on_the_results": {"notes": ["Every transition is moved up by 1.28 eV, which makes the least direct gap 2.71 eV, as in HSE06. That is also its band gap. The calculated cell is nearly 3 copies of a smaller one, whose bands it folds together, so the least direct gap here may be an indirect gap of that smaller cell.", "The transition across r²SCAN's least direct gap, at a point near k = (0, 0.53, 0) in this cell's folded zone, is forbidden or nearly so: its Kane energy 2|p|²/m is under 0.01 eV. No transition at that point up to 3.0 eV higher has a mean Kane energy of 1 eV.", "The polarisations' onsets lie close together: their spread, from where one reaches 1 per μm to where all do, is 0.08 eV.", "Up to 10 eV, the mean ε₂, smoothed by 0.1 eV, has 6 peaks, of which the lowest in energy and the most prominent are 8.9 at 3.0 eV, 2.2 at 4.2 eV, 3.9 at 5.4 eV and 4.9 at 9.4 eV.", "The mean index rises by 0.2707 from 656 to 486 nm, for an Abbe number of 5.1, which doesn't count, since the crystal absorbs at or near those wavelengths.", "Sunlight (AM1.5G) offers 3.9 mA/cm² above the band gap of 2.71 eV, of which a film 500 nm thick on a mirror, with no reflection at its front, absorbs 2.8. With only the radiative loss of a perfect absorber with that gap, a film's efficiency would be 6.3%.", "The remaining notes are on the crystal's structure and ground state.", "Without a U, the gap in r²SCAN of a compound with moments on an open d shell can be several times too narrow."]}, "run_times": {"this_property": ["HSE06 single point with band energies (21 atoms, 36 k-points, bands at 8 k-points, spin-polarised): 96 s on 16 vCPUs (Intel Xeon).", "r²SCAN single point with independent-particle optics (21 atoms, 144 k-points, 191 bands, k·p interpolation between the k-points, spin-polarised): 2.2 min on 16 vCPUs (Intel Xeon).", "r²SCAN single point with independent-particle optics (21 atoms, 144 k-points, 1 k-point for the optics, 68 empty bands, spin-polarised): 2.4 min on 16 vCPUs (Intel Xeon).", "Together these used 99 vCPU-minutes."]}}